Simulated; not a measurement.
{"material": "AlN with Ca on 16.7% of the cation sites and Hf on 16.7% of the cation sites, as a (0001) film at +1% biaxial strain", "series": ["AlN with 8 X on cation sites and 8 Hf on cation sites, in a cell of 48 formula units, as a film at +1% strain: the element X changes", "AlN with 8 Ca on cation sites and 8 X on cation sites, in a cell of 48 formula units, as a film at +1% strain: the element X changes", "AlN with n Ca on cation sites and n Hf on cation sites, in a cell of 48 formula units, as a film at +1% strain: the number n changes", "AlN with 8 Ca on cation sites and 8 Hf on cation sites, in a cell of 48 formula units, as a film: the strain changes"], "method": "Plane-wave PAW DFT in our DFT code, with static nuclei, in a neutral periodic cell of 48 formula units, Al32Ca8Hf8N48. Structures were searched with the learned potential PET-MAD, which also proposed the steps, and relaxed on r²SCAN+rVV10's forces at the k-point (¼, ¼, ¼). Values in r²SCAN, PBEsol and LDA are each relaxed again in that functional, on its own lattice, and HSE06's are single points on the r²SCAN+rVV10 structures. Energies, gaps and charges are taken on four k-points that include Γ, after a search for lower electronic states, which also tries spin in the main method, and in the others if the gap is narrow. A gap is between the last filled and the first empty level there, a defect's included. The smooth cutoff is centred at 570 eV, or 510 eV in HSE06. The film is a bulk cell with no surfaces, whose plane is held at this strain from the same composition's stress-free wurtzite phase (positive is tensile). Its height is free. The cations are in one fixed quasi-random arrangement. Coordinations are Hoppe's effective ones, with their weighted bond lengths. The layered structure is the wurtzite's own cell, relaxed with each column's mean buckling held at zero, so it needn't be a minimum. Two cells' levels are lined up by the mean electrostatic potential at their N atoms. There is no vibrational, surface or interface energy.", "known_errors": ["The checks against measurements give mean differences, for r²SCAN+rVV10 unless another method is named. Our marks were set beforehand. A value's is in brackets, and changes between compositions or stresses have to be within 50% of their size, with 80% going the right way.", "The lattice constant a, against AlScN and GaScN films: 0.8% off on 13 values (mark 1%); the changes are 31% off; 9 of 9 go the right way. This met our marks.", "The ratio c/a, against AlScN, AlBN, GaScN and ZnMgO films: 0.9% off on 20 values (mark 1.5%); the changes are 33% off; 12 of 12 go the right way. This met our marks.", "The HSE06 gap, against AlScN, AlBN, AlYN and ZnMgO films: 12% off on 13 values (mark 10%); the changes are 39% off; 7 of 8 go the right way. This missed our marks.", "The dopant's share past which rock salt is lower than wurtzite, against where it first appears in films: 33% off on 4 values (mark 25%). This missed our marks. It's 49% against 35 to 40% in AlScN, 37% against 58% in ZnMgO, and 19% against 30% in AlCrN.", "Other dopants weren't checked, nor the effects of vacancies or strain.", "VASP's r²SCAN+rVV10 differs by 1% on 7 energies (of 339 meV per formula unit on average).", "In undoped crystals, on 33 energies (of 350 meV per formula unit on average), the differences from the RPA are 3% for r²SCAN+rVV10, 5% for r²SCAN, 9% for PBEsol, 6% for LDA and 4% for HSE06.", "A doped cell's stress-free phases are searched twice, the second time harder. So a lower form may remain.", "Another quasi-random arrangement of the dopants changed 36 energies between phases by 5% on average, and 27 meV per formula unit at most."], "energy_over_the_wurtzite_phase_meV_per_formula_unit": {"layered hexagonal (held flat)": {"r²SCAN+rVV10": 252.7, "r²SCAN": 262.3, "PBEsol": 214.3, "LDA": 210.2, "HSE06": 257.6, "methods_agree_on_the_sign": "yes"}}, "lowest_of_these": {"r²SCAN+rVV10": "wurtzite", "r²SCAN": "wurtzite", "PBEsol": "wurtzite", "LDA": "wurtzite", "HSE06": "wurtzite"}, "changes": {"from": "AlN with Ca on 16.7% of the cation sites and Hf on 16.7% of the cation sites, as a (0001) film at 0% biaxial strain", "the layered hexagonal (held flat) phase's energy over the wurtzite phase's, in meV per formula unit": {"r²SCAN+rVV10": -59.9, "r²SCAN": -58.8, "PBEsol": -58.6, "LDA": -60.7, "HSE06": -59.1, "methods_agree_on_the_sign": "yes"}, "the wurtzite phase's gap, in eV": {"r²SCAN+rVV10": -0.03, "r²SCAN": -0.02, "PBEsol": -0.03, "LDA": -0.04, "HSE06": -0.03, "methods_agree_on_the_sign": "too close to tell"}, "the wurtzite phase's last filled and first empty levels, in eV": {"HSE06": [0.01, -0.01]}}, "phases": {"wurtzite": {"search": "PET-MAD relaxed 17 starts, of which 17 kept this phase, and r²SCAN+rVV10 refined 1.", "r²SCAN+rVV10": {"a_A": 3.331, "c_A": 5.086, "c_over_a": 1.527, "mean_u": 0.3945, "least_and_most_buckling_of_a_column_A": [0.16, 0.72], "volume_per_cation_site_A3": 24.44, "by_element": {"Al": {"coordination": 3.9, "bond_A": 1.917, "bader_charge_e": 2.48}, "Ca": {"coordination": 4.1, "bond_A": 2.291, "bader_charge_e": 1.44}, "Hf": {"coordination": 4.0, "bond_A": 2.054, "bader_charge_e": 2.31}, "N": {"coordination": 3.5, "bond_A": 1.953, "bader_charge_e": -2.28}}, "mean_stress_in_the_plane_GPa": 2.8}, "r²SCAN": {"a_A": 3.335, "c_A": 5.102}, "PBEsol": {"a_A": 3.336, "c_A": 5.077}, "LDA": {"a_A": 3.31, "c_A": 5.023}, "gap_eV": {"r²SCAN+rVV10": 2.12, "r²SCAN": 2.16, "PBEsol": 1.76, "LDA": 1.69, "HSE06": 2.91}}, "layered hexagonal (held flat)": {"r²SCAN+rVV10": {"a_A": 3.331, "c_A": 4.589, "c_over_a": 1.378, "mean_u": 0.5, "least_and_most_buckling_of_a_column_A": [0.0, 0.0], "volume_per_cation_site_A3": 22.05, "by_element": {"Al": {"coordination": 3.5, "bond_A": 1.878, "bader_charge_e": 2.5}, "Ca": {"coordination": 4.6, "bond_A": 2.219, "bader_charge_e": 1.38}, "Hf": {"coordination": 4.3, "bond_A": 2.056, "bader_charge_e": 2.32}, "N": {"coordination": 3.4, "bond_A": 1.927, "bader_charge_e": -2.29}}, "mean_stress_in_the_plane_GPa": -17.9}, "r²SCAN": {"a_A": 3.335, "c_A": 4.611}, "PBEsol": {"a_A": 3.336, "c_A": 4.564}, "LDA": {"a_A": 3.31, "c_A": 4.511}, "gap_eV": {"r²SCAN+rVV10": 1.19, "r²SCAN": 1.22, "PBEsol": 0.81, "LDA": 0.74, "HSE06": 1.88}, "last_filled_and_first_empty_levels'_shifts_from_the_wurtzite_phase_eV": {"HSE06": [0.44, -0.59]}}}, "r²SCAN+rVV10_structure_of_the_wurtzite_phase": {"cell_A": [[9.993, 0.0, 0.0], [0.0, 11.539, 0.0], [0.0, 0.0, 10.172]], "fractional_positions": {"Al": "0.9979 0.0114 0.9986; 0.1667 0.2412 0.0032; 0.0010 0.1562 0.2500; 0.9936 0.0079 0.5041; 0.1520 0.2581 0.5035; 0.9955 0.1722 0.7500; 0.1588 0.4141 0.7447; 0.9855 0.6730 0.2627; 0.1583 0.9304 0.2577; 0.9897 0.4973 0.5165; 0.9888 0.6701 0.7431; 0.1569 0.9190 0.7513; 0.3281 0.1644 0.2621; 0.5082 0.4068 0.2618; 0.5104 0.2491 0.4992; 0.3370 0.4964 0.0175; 0.5065 0.7381 0.9997; 0.5136 0.9234 0.2645; 0.5212 0.7524 0.5039; 0.5123 0.9010 0.7462; 0.8348 0.2446 0.9926; 0.6719 0.1573 0.2607; 0.6755 0.9975 0.5050; 0.8339 0.2440 0.5058; 0.6727 0.1658 0.7413; 0.8305 0.4113 0.7469; 0.6582 0.4930 0.9988; 0.8354 0.9238 0.2634; 0.6783 0.4999 0.5078; 0.8281 0.7561 0.5115; 0.6748 0.6636 0.7493; 0.8421 0.9292 0.7457", "Ca": "0.1610 0.4056 0.2361; 0.3431 0.9918 0.9900; 0.3412 0.0001 0.4912; 0.3276 0.1595 0.7294; 0.5064 0.4166 0.7427; 0.3379 0.6847 0.7558; 0.6677 0.0037 0.9893; 0.8193 0.7660 0.9805", "Hf": "0.9941 0.4982 0.9804; 0.1524 0.7562 0.0085; 0.1538 0.7548 0.4953; 0.5015 0.2536 0.0065; 0.3400 0.6732 0.2373; 0.3282 0.4929 0.4923; 0.8326 0.4078 0.2484; 0.6753 0.6664 0.2472", "N": "0.9955 0.9995 0.1928; 0.1633 0.2166 0.1872; 0.9945 0.1684 0.4393; 0.1424 0.4214 0.4565; 0.0052 0.0124 0.6883; 0.1346 0.2641 0.6872; 0.0015 0.1752 0.9410; 0.1756 0.4133 0.9611; 0.9753 0.5225 0.1825; 0.1489 0.7561 0.2159; 0.9806 0.6579 0.4511; 0.1351 0.9190 0.4382; 0.9940 0.5008 0.7108; 0.1330 0.7616 0.6905; 0.0058 0.6633 0.9272; 0.1424 0.9168 0.9410; 0.3382 0.9956 0.2350; 0.5060 0.2443 0.2137; 0.3271 0.2052 0.4457; 0.5210 0.4160 0.4502; 0.3345 0.9562 0.7150; 0.5243 0.2354 0.6761; 0.3304 0.1851 0.9516; 0.4931 0.4245 0.9700; 0.3590 0.4992 0.2138; 0.5124 0.7624 0.1926; 0.3442 0.6761 0.4469; 0.5353 0.9022 0.4436; 0.3060 0.4960 0.6844; 0.5353 0.7477 0.6802; 0.3306 0.6622 0.0002; 0.5146 0.8767 0.9262; 0.6728 0.0009 0.2166; 0.8357 0.2367 0.1864; 0.6754 0.1645 0.4449; 0.8352 0.4121 0.4503; 0.6738 0.0007 0.6942; 0.8348 0.2506 0.6918; 0.6736 0.1907 0.9271; 0.8183 0.4090 0.9433; 0.6616 0.4884 0.1926; 0.8392 0.7628 0.2136; 0.6758 0.6610 0.4460; 0.8385 0.9180 0.4542; 0.6993 0.5115 0.6863; 0.8327 0.7555 0.7013; 0.6449 0.6423 0.9400; 0.8586 0.9424 0.9222"}}, "run_times": ["one phase's search with PET-MAD, and its r²SCAN+rVV10 relaxations in our DFT code, 2 runs (96 atoms): 187 to 205 s each on 8 vCPUs (AMD EPYC).", "one phase's r²SCAN+rVV10 relaxations in our DFT code as a clamped film, with starts and steps from PET-MAD (96 atoms): 148 s on 8 vCPUs (Intel Xeon).", "one route's r²SCAN+rVV10 relaxations and elastic bands in our DFT code, with starts and steps from PET-MAD (96 atoms): 742 s on 8 vCPUs (AMD EPYC 9755).", "r²SCAN+rVV10 single points in our DFT code, with a search for lower electronic states and Bader charges (96 atoms): 593 s on 8 vCPUs (AMD EPYC 9755).", "the phases, bands and saddle relaxed again in r²SCAN, in our DFT code, with steps from PET-MAD (96 atoms): 542 s on 8 vCPUs (AMD EPYC 9755).", "r²SCAN single points in our DFT code, with a search for lower electronic states (96 atoms): 310 s on 8 vCPUs (AMD EPYC 9755).", "the phases, bands and saddle relaxed again in PBEsol, in our DFT code, with steps from PET-MAD (96 atoms): 493 s on 8 vCPUs (AMD EPYC 9755).", "PBEsol single points in our DFT code, with a search for lower electronic states (96 atoms): 54 s on 8 vCPUs (AMD EPYC 9755).", "the phases, bands and saddle relaxed again in LDA, in our DFT code, with steps from PET-MAD (96 atoms): 532 s on 8 vCPUs (AMD EPYC 9755).", "LDA single points in our DFT code, with a search for lower electronic states (96 atoms): 83 s on 8 vCPUs (AMD EPYC 9755).", "HSE06 single points in our DFT code, with a search for lower electronic states (96 atoms): 61 s on one H100."]}